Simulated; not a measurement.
{"series": "A molecule parts over two of the surface's atoms (the etchant: HX; the proton's relay: none; the surface: bare GaN(10-10); the earlier steps: 1 × HX on one N; the atoms to which its halves are drawn: Ga and NH)", "what_changes": "the halogen X", "about": "These values are gathered from the members' own records, and the series may have further members that aren't given here. A pair of members is compared in the methods that have both. The methods disagree on it if two put it in opposite orders, each by more than any stated margin, and it's otherwise too close to tell if one is within that margin. Signs are counted likewise. A percentage is null where the mean size is within the margin. Agreement between methods doesn't show that they're right.", "quantities": [{"quantity": "the barrier from the lowest earlier minimum on the surface to the saddle, in eV", "methods_and_checks": ["Plane-wave PAW DFT on slabs in VASP 6.6.1, with no zero-point terms. A learned potential proposed the structures, r²SCAN+rVV10 converged them, and any other method is a single point on those. This sort of step hasn't been checked against measurements. Where 17 saddles from the same search were set against experiments, mostly for small molecules on silicon and metals, r²SCAN+rVV10's energy from the gas was off by 0.38 eV on average (70% of their mean size), and too low in 16. These checks, and any counts of repeated searches, are from calculations in our DFT code, another code. The quickest 26 of 28 steps that were searched afresh in both codes had the same sort of outcome, though in one a search found only a part of the path. Their r²SCAN+rVV10 barriers and other energies differed by a mean 0.018 eV (under 2%), and by at most 0.05 eV but for two reaction energies (0.13 and 0.28 eV), whose searches probably found different products. The other 2 weren't compared. RPBE has no dispersion term, so can put a state that dispersion binds, as it does a large adsorbed molecule, far too high. The methods' agreement is therefore also counted without it."], "members": [{"member": "F", "note": "Its own record lists a doubt.", "r²SCAN+rVV10": 0.96, "HSE06-D3(BJ)": 0.97, "rev-vdW-DF2": 0.95, "RPBE": 0.92}, {"member": "Cl", "note": "No path was found."}, {"member": "Br", "r²SCAN+rVV10": 0.72, "HSE06-D3(BJ)": 0.71, "rev-vdW-DF2": 0.76, "RPBE": 0.78}], "agreement": {"margin": 0.03, "all methods but RPBE": {"on_each_member's_sign": {"agree": 2, "disagree": 0}, "on_each_pair's_order": {"agree": 1, "disagree": 0}}, "all methods": {"on_each_member's_sign": {"agree": 2, "disagree": 0}, "on_each_pair's_order": {"agree": 1, "disagree": 0}}, "HSE06-D3(BJ) against r²SCAN+rVV10": {"on_each_member's_sign": {"agree": 2, "disagree": 0}, "on_each_pair's_order": {"agree": 1, "disagree": 0}, "mean_difference": 0.0, "mean_absolute_difference_as_percent_of_the_mean_size": 1.2, "mean_absolute_difference_in_changes_between_members_as_percent_of_their_mean_size": 8.3}, "rev-vdW-DF2 against r²SCAN+rVV10": {"on_each_member's_sign": {"agree": 2, "disagree": 0}, "on_each_pair's_order": {"agree": 1, "disagree": 0}, "mean_difference": 0.015, "mean_absolute_difference_as_percent_of_the_mean_size": 3.0, "mean_absolute_difference_in_changes_between_members_as_percent_of_their_mean_size": 20.8}, "RPBE against r²SCAN+rVV10": {"on_each_member's_sign": {"agree": 2, "disagree": 0}, "on_each_pair's_order": {"agree": 1, "disagree": 0}, "mean_difference": 0.01, "mean_absolute_difference_as_percent_of_the_mean_size": 6.0, "mean_absolute_difference_in_changes_between_members_as_percent_of_their_mean_size": 41.7}}}, {"quantity": "the largest rise on the whole way from the reactants to the products, any desorption included, in eV", "methods_and_checks": ["Plane-wave PAW DFT on slabs in VASP 6.6.1, with no zero-point terms. A learned potential proposed the structures, r²SCAN+rVV10 converged them, and any other method is a single point on those. This sort of step hasn't been checked against measurements. Where 17 saddles from the same search were set against experiments, mostly for small molecules on silicon and metals, r²SCAN+rVV10's energy from the gas was off by 0.38 eV on average (70% of their mean size), and too low in 16. These checks, and any counts of repeated searches, are from calculations in our DFT code, another code. The quickest 26 of 28 steps that were searched afresh in both codes had the same sort of outcome, though in one a search found only a part of the path. Their r²SCAN+rVV10 barriers and other energies differed by a mean 0.018 eV (under 2%), and by at most 0.05 eV but for two reaction energies (0.13 and 0.28 eV), whose searches probably found different products. The other 2 weren't compared. RPBE has no dispersion term, so can put a state that dispersion binds, as it does a large adsorbed molecule, far too high. The methods' agreement is therefore also counted without it."], "members": [{"member": "F", "note": "Its own record lists a doubt.", "r²SCAN+rVV10": 0.96, "HSE06-D3(BJ)": 0.97, "rev-vdW-DF2": 0.95, "RPBE": 0.92}, {"member": "Cl", "note": "No path was found."}, {"member": "Br", "r²SCAN+rVV10": 0.72, "HSE06-D3(BJ)": 0.71, "rev-vdW-DF2": 0.76, "RPBE": 0.78}], "agreement": {"margin": 0.03, "all methods but RPBE": {"on_each_member's_sign": {"agree": 2, "disagree": 0}, "on_each_pair's_order": {"agree": 1, "disagree": 0}}, "all methods": {"on_each_member's_sign": {"agree": 2, "disagree": 0}, "on_each_pair's_order": {"agree": 1, "disagree": 0}}, "HSE06-D3(BJ) against r²SCAN+rVV10": {"on_each_member's_sign": {"agree": 2, "disagree": 0}, "on_each_pair's_order": {"agree": 1, "disagree": 0}, "mean_difference": 0.0, "mean_absolute_difference_as_percent_of_the_mean_size": 1.2, "mean_absolute_difference_in_changes_between_members_as_percent_of_their_mean_size": 8.3}, "rev-vdW-DF2 against r²SCAN+rVV10": {"on_each_member's_sign": {"agree": 2, "disagree": 0}, "on_each_pair's_order": {"agree": 1, "disagree": 0}, "mean_difference": 0.015, "mean_absolute_difference_as_percent_of_the_mean_size": 3.0, "mean_absolute_difference_in_changes_between_members_as_percent_of_their_mean_size": 20.8}, "RPBE against r²SCAN+rVV10": {"on_each_member's_sign": {"agree": 2, "disagree": 0}, "on_each_pair's_order": {"agree": 1, "disagree": 0}, "mean_difference": 0.01, "mean_absolute_difference_as_percent_of_the_mean_size": 6.0, "mean_absolute_difference_in_changes_between_members_as_percent_of_their_mean_size": 41.7}}}, {"quantity": "the saddle's energy from the gas, in eV", "methods_and_checks": ["Plane-wave PAW DFT on slabs in VASP 6.6.1, with no zero-point terms. A learned potential proposed the structures, r²SCAN+rVV10 converged them, and any other method is a single point on those. This sort of step hasn't been checked against measurements. Where 17 saddles from the same search were set against experiments, mostly for small molecules on silicon and metals, r²SCAN+rVV10's energy from the gas was off by 0.38 eV on average (70% of their mean size), and too low in 16. These checks, and any counts of repeated searches, are from calculations in our DFT code, another code. The quickest 26 of 28 steps that were searched afresh in both codes had the same sort of outcome, though in one a search found only a part of the path. Their r²SCAN+rVV10 barriers and other energies differed by a mean 0.018 eV (under 2%), and by at most 0.05 eV but for two reaction energies (0.13 and 0.28 eV), whose searches probably found different products. The other 2 weren't compared. RPBE has no dispersion term, so can put a state that dispersion binds, as it does a large adsorbed molecule, far too high. The methods' agreement is therefore also counted without it."], "members": [{"member": "F", "note": "Its own record lists a doubt.", "r²SCAN+rVV10": -0.3, "HSE06-D3(BJ)": -0.14, "rev-vdW-DF2": -0.14, "RPBE": 0.26}, {"member": "Cl", "note": "No path was found."}, {"member": "Br", "r²SCAN+rVV10": -0.1, "HSE06-D3(BJ)": -0.13, "rev-vdW-DF2": 0.0, "RPBE": 0.56}], "agreement": {"margin": 0.03, "all methods but RPBE": {"on_each_member's_sign": {"agree": 1, "disagree": 0, "too_close_to_tell": 1}, "on_each_pair's_order": {"agree": 0, "disagree": 0, "too_close_to_tell": 1}}, "all methods": {"on_each_member's_sign": {"agree": 0, "disagree": 2}, "on_each_pair's_order": {"agree": 0, "disagree": 0, "too_close_to_tell": 1}}, "HSE06-D3(BJ) against r²SCAN+rVV10": {"on_each_member's_sign": {"agree": 2, "disagree": 0}, "on_each_pair's_order": {"agree": 0, "disagree": 0, "too_close_to_tell": 1}, "mean_difference": 0.065, "mean_absolute_difference_as_percent_of_the_mean_size": 47.5, "mean_absolute_difference_in_changes_between_members_as_percent_of_their_mean_size": 95.0}, "rev-vdW-DF2 against r²SCAN+rVV10": {"on_each_member's_sign": {"agree": 1, "disagree": 0, "too_close_to_tell": 1}, "on_each_pair's_order": {"agree": 1, "disagree": 0}, "mean_difference": 0.13, "mean_absolute_difference_as_percent_of_the_mean_size": 65.0, "mean_absolute_difference_in_changes_between_members_as_percent_of_their_mean_size": 30.0}, "RPBE against r²SCAN+rVV10": {"on_each_member's_sign": {"agree": 0, "disagree": 2}, "on_each_pair's_order": {"agree": 1, "disagree": 0}, "mean_difference": 0.61, "mean_absolute_difference_as_percent_of_the_mean_size": 305.0, "mean_absolute_difference_in_changes_between_members_as_percent_of_their_mean_size": 50.0}}}, {"quantity": "the adsorption energy, in eV", "methods_and_checks": ["Plane-wave PAW DFT on slabs in VASP 6.6.1, with no zero-point terms. A learned potential proposed the structures, r²SCAN+rVV10 converged them, and any other method is a single point on those. This sort of step hasn't been checked against measurements. Where 17 saddles from the same search were set against experiments, mostly for small molecules on silicon and metals, r²SCAN+rVV10's energy from the gas was off by 0.38 eV on average (70% of their mean size), and too low in 16. These checks, and any counts of repeated searches, are from calculations in our DFT code, another code. The quickest 26 of 28 steps that were searched afresh in both codes had the same sort of outcome, though in one a search found only a part of the path. Their r²SCAN+rVV10 barriers and other energies differed by a mean 0.018 eV (under 2%), and by at most 0.05 eV but for two reaction energies (0.13 and 0.28 eV), whose searches probably found different products. The other 2 weren't compared. RPBE has no dispersion term, so can put a state that dispersion binds, as it does a large adsorbed molecule, far too high. The methods' agreement is therefore also counted without it."], "members": [{"member": "F", "note": "Its own record lists a doubt.", "r²SCAN+rVV10": -1.27, "HSE06-D3(BJ)": -1.11, "rev-vdW-DF2": -1.09, "RPBE": -0.67}, {"member": "Cl", "r²SCAN+rVV10": -0.82, "HSE06-D3(BJ)": -0.78, "rev-vdW-DF2": -0.72, "RPBE": -0.22}, {"member": "Br", "r²SCAN+rVV10": -0.82, "HSE06-D3(BJ)": -0.84, "rev-vdW-DF2": -0.75, "RPBE": -0.22}], "agreement": {"margin": 0.03, "all methods but RPBE": {"on_each_member's_sign": {"agree": 3, "disagree": 0}, "on_each_pair's_order": {"agree": 2, "disagree": 0, "too_close_to_tell": 1}}, "all methods": {"on_each_member's_sign": {"agree": 3, "disagree": 0}, "on_each_pair's_order": {"agree": 2, "disagree": 0, "too_close_to_tell": 1}}, "HSE06-D3(BJ) against r²SCAN+rVV10": {"on_each_member's_sign": {"agree": 3, "disagree": 0}, "on_each_pair's_order": {"agree": 2, "disagree": 0, "too_close_to_tell": 1}, "mean_difference": 0.06, "mean_absolute_difference_as_percent_of_the_mean_size": 7.6, "mean_absolute_difference_in_changes_between_members_as_percent_of_their_mean_size": 40.0}, "rev-vdW-DF2 against r²SCAN+rVV10": {"on_each_member's_sign": {"agree": 3, "disagree": 0}, "on_each_pair's_order": {"agree": 2, "disagree": 0, "too_close_to_tell": 1}, "mean_difference": 0.117, "mean_absolute_difference_as_percent_of_the_mean_size": 12.0, "mean_absolute_difference_in_changes_between_members_as_percent_of_their_mean_size": 24.4}, "RPBE against r²SCAN+rVV10": {"on_each_member's_sign": {"agree": 3, "disagree": 0}, "on_each_pair's_order": {"agree": 2, "disagree": 0, "too_close_to_tell": 1}, "mean_difference": 0.6, "mean_absolute_difference_as_percent_of_the_mean_size": 61.9, "mean_absolute_difference_in_changes_between_members_as_percent_of_their_mean_size": 0.0}}}, {"quantity": "the reaction energy, in eV", "methods_and_checks": ["Plane-wave PAW DFT on slabs in VASP 6.6.1, with no zero-point terms. A learned potential proposed the structures, r²SCAN+rVV10 converged them, and any other method is a single point on those. This sort of step hasn't been checked against measurements. Where 17 saddles from the same search were set against experiments, mostly for small molecules on silicon and metals, r²SCAN+rVV10's energy from the gas was off by 0.38 eV on average (70% of their mean size), and too low in 16. These checks, and any counts of repeated searches, are from calculations in our DFT code, another code. The quickest 26 of 28 steps that were searched afresh in both codes had the same sort of outcome, though in one a search found only a part of the path. Their r²SCAN+rVV10 barriers and other energies differed by a mean 0.018 eV (under 2%), and by at most 0.05 eV but for two reaction energies (0.13 and 0.28 eV), whose searches probably found different products. The other 2 weren't compared. RPBE has no dispersion term, so can put a state that dispersion binds, as it does a large adsorbed molecule, far too high. The methods' agreement is therefore also counted without it."], "members": [{"member": "F", "note": "Its own record lists a doubt. Its path ends as F (on 1 Ga) + *NH–H.", "r²SCAN+rVV10": -1.43, "HSE06-D3(BJ)": -1.34, "rev-vdW-DF2": -1.23, "RPBE": -0.95}, {"member": "Cl", "note": "It ends as Cl (on 1 Ga) + *NH–H.", "r²SCAN+rVV10": -1.62, "HSE06-D3(BJ)": -1.68, "rev-vdW-DF2": -1.42, "RPBE": -1.05}, {"member": "Br", "note": "Its path ends as Br (on 1 Ga) + *NH–H.", "r²SCAN+rVV10": -1.75, "HSE06-D3(BJ)": -1.86, "rev-vdW-DF2": -1.55, "RPBE": -1.15}], "agreement": {"margin": 0.03, "all methods but RPBE": {"on_each_member's_sign": {"agree": 3, "disagree": 0}, "on_each_pair's_order": {"agree": 3, "disagree": 0}}, "all methods": {"on_each_member's_sign": {"agree": 3, "disagree": 0}, "on_each_pair's_order": {"agree": 3, "disagree": 0}}, "HSE06-D3(BJ) against r²SCAN+rVV10": {"on_each_member's_sign": {"agree": 3, "disagree": 0}, "on_each_pair's_order": {"agree": 3, "disagree": 0}, "mean_difference": -0.0267, "mean_absolute_difference_as_percent_of_the_mean_size": 5.4, "mean_absolute_difference_in_changes_between_members_as_percent_of_their_mean_size": 62.5}, "rev-vdW-DF2 against r²SCAN+rVV10": {"on_each_member's_sign": {"agree": 3, "disagree": 0}, "on_each_pair's_order": {"agree": 3, "disagree": 0}, "mean_difference": 0.2, "mean_absolute_difference_as_percent_of_the_mean_size": 12.5, "mean_absolute_difference_in_changes_between_members_as_percent_of_their_mean_size": 0.0}, "RPBE against r²SCAN+rVV10": {"on_each_member's_sign": {"agree": 3, "disagree": 0}, "on_each_pair's_order": {"agree": 3, "disagree": 0}, "mean_difference": 0.55, "mean_absolute_difference_as_percent_of_the_mean_size": 34.4, "mean_absolute_difference_in_changes_between_members_as_percent_of_their_mean_size": 37.5}}}]}